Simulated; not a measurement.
{"formula": "MnInSn2Se4", "space_group": "P2/m", "property": "magnetic ground state among collinear orders", "method": {"name": "r²SCAN+rVV10", "program": "dft", "known_error": "On metals of V to Ni other than oxides and halides in our tests, it told rightly whether a magnet has a net moment or is an antiferromagnet in 82 of 96, made strong magnets' net moments 14% too large on average, and gave moments to 13 of 22 that have no magnetic order. Its competing phases and elements may have used any of our builds. Put on one zero, their energies agreed within 0.13 meV per atom in nine of ten, but about one magnetic run in fifty ended in another state."}, "notes": ["The moments are spins alone, and a site's is that within a sphere whose radius is about 0.4 of its atom's shortest bond.", "The values with spin–orbit coupling rest on a further run, with no atom moved and the spins started along c. All the others leave it out.", "Plain r²SCAN's moments in the antiferromagnetic metals that we tested were about right where the measured ones are large, but 1 to 2 μB too high where those are about 2 μB or less. Plain r²SCAN also gives moments, small or large, to many metals that have no magnetic order.", "Without a U, r²SCAN+rVV10 can turn an insulating sulfide or selenide with moments into a metal, as r²SCAN did GaV₄S₈ in our tests, though most such metals had no gap in HSE06 either."], "caution": "Some of these results are doubtful; see the notes after them.", "values": {"magnetic_order": "antiferromagnetic", "kind_of_order_is_decided_in_this_method": true, "net_moment_μB_per_formula_unit": 0.0, "site_moments_μB": {"Mn": [4.42, -4.42], "In": [0.04, -0.04]}, "with_spin_orbit": {"sizes_of_spin_moments_μB": {"Mn": 4.42}}, "without_it_on_the_same_k_points": {"sizes_of_spin_moments_μB": {"Mn": 4.42}}, "list_of_orders": [{"order": "the ground state's order (spins opposed in none of the Mn–Mn pairs at 4.07 Å and half at 7.15 Å)", "energy_meV_per_magnetic_atom": -12.3}, {"order": "spins opposed in all of the Mn–Mn pairs at 4.07 Å and half at 7.15 Å", "energy_meV_per_magnetic_atom": -9.3}, {"order": "parallel spins", "energy_meV_per_magnetic_atom": 0}, {"order": "spins opposed in none of the Mn–Mn pairs at 4.07 Å and all at 7.15 Å", "energy_meV_per_magnetic_atom": 6.8}]}, "structure": {"cell": {"a": 7.136, "b": 4.065, "c": 7.159, "beta": 109.15}, "sites": [["Mn", "1a", 0, 0, 0], ["In", "1f", 0, 0.5, 0.5], ["Sn", "1e", 0.5, 0.5, 0], ["Sn", "1g", 0.5, 0, 0.5], ["Se", "2m", 0.2348, 0, 0.7571], ["Se", "2n", 0.2259, 0.5, 0.2295]], "relaxed_in": "r²SCAN+rVV10", "starting_structure": "a calculated one from the Alexandria database"}, "ground_state": {"method": "r²SCAN+rVV10", "program": "dft", "energy_above_hull_meV_per_atom": 98}, "notes_on_the_results": {"notes": ["By their coarse meshes of k-points, the list's energies can be several meV off.", "Spins are parallel out to 4.06 Å, and opposed in all of the Mn–Mn pairs at 7.14 Å and in none at 7.16 Å. The spins form alternating (100) layers, 6.7 Å apart.", "This is the lowest state found from eight collinear starts. The list's distances and energies, per Mn, are from rougher runs with fewer k-points, on the structure relaxed from parallel spins. With the two compared states relaxed and with the full k-points, this state lies 12.2 meV per Mn below parallel spins. The list leaves out further states, from −3.2 up."]}}